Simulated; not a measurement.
{"formula": "ErCdNpO6", "space_group": "P4_2nm", "property": "refractive index and optical absorption", "method": {"name": "r²SCAN by independent particles, moved to HSE06's gap, without excitons, local fields, phonons or spin–orbit coupling", "program": "our DFT code", "known_error": "We have no test with 4f electrons held in the core, and in our tests on 54 other crystals with direct gaps over 1.2 eV, it missed the refractive index measured below the gap by 3% on average."}, "notes": ["The onsets share the error of HSE06's gap. In our three tests on gaps that end in an empty f level, HSE06 without spin–orbit coupling lay 0 to 1.1 eV above the measured optical gap.", "Coordinates of k are in the reciprocal axes of the conventional cell.", "The remaining notes are on the crystal's structure and ground state.", "Er is calculated as trivalent, with its 4f electrons held in the core, so their moment and levels are left out. Its PAW file is pslibrary's, regenerated with an added f projector that was set by agreement with VASP.", "Where empty 5f levels set the gap, that in r²SCAN can be far narrower than a hybrid functional's, and we haven't tested it against measurement.", "With spin–orbit coupling a gap in r²SCAN is usually too narrow, so it needn't be nearer the real one than the gap without.", "The ground state's values with spin–orbit coupling are our DFT code's without it, plus the changes that VASP finds in r²SCAN, since our DFT code can't add it with our PAW files that hold 4f electrons in the core."], "caution": "Some of these results are doubtful; see the notes after them.", "structure": {"cell": {"a": 5.021, "c": 10.137}, "sites": [["Er", "2a", 0, 0, 0], ["Cd", "2a", 0, 0, 0.3306], ["Np", "2a", 0, 0, 0.6649], ["O", "4c", 0.1817, 0.1817, 0.8187], ["O", "4c", 0.1909, 0.1909, 0.5168], ["O", "4c", 0.2173, 0.2173, 0.1609]], "relaxed_in": "r²SCAN", "starting_structure": "a calculated one from the Alexandria database"}, "values": {"refractive_index_at_long_wavelengths": 2.16, "electronic_permittivity": 4.67, "refractive_index_at_589_nm": 2.26, "refractive_index_at_589_nm_by_polarisation": {"across c": 2.23, "along c": 2.3}, "birefringence_at_long_wavelengths": 0.07, "birefringence_at_589_nm": 0.069, "abbe_number": 15, "onset_of_direct_absorption_at_1_per_μm_eV": 3.04, "onset_above_band_gap_eV": 0.1, "onset_of_direct_absorption_at_10_per_μm_eV": 3.88, "direct_absorption_at_589_nm_per_μm": 0, "efficiency_of_an_ideal_solar_cell_0.5_μm_thick_by_direct_absorption_percent": 3.9}, "ground_state": {"method": "r²SCAN", "program": "our DFT code", "energy_above_hull_meV_per_atom": 61, "magnetic_order_without_4f_moments": "none"}, "notes_on_the_results": {"notes": ["Every transition is moved up by 1.66 eV, which makes the least direct gap 2.98 eV, as in HSE06. The band gap in HSE06 is 2.93 eV, and without phonons nothing is absorbed between the two.", "The transition across r²SCAN's least direct gap, at a point near k = (0.17, 0, 0), is forbidden or nearly so: its Kane energy 2|p|²/m is under 0.01 eV. No transition at that point up to 3.0 eV higher has a mean Kane energy of 1 eV.", "The polarisations' onsets lie close together: their spread, from where one reaches 1 per μm to where all do, is 0.03 eV.", "Up to 10 eV, the mean ε₂, smoothed by 0.1 eV, has peaks of 6.1 at 4.4 eV, 3.9 at 5.9 eV, 6.0 at 7.4 eV and 4.1 at 8.4 eV.", "Sunlight (AM1.5G) offers 2.3 mA/cm² above the band gap of 2.93 eV, of which a film 500 nm thick on a mirror, with no reflection at its front, absorbs 1.6. With only the radiative loss of a perfect absorber with that gap, a film's efficiency would be 3.9%. That is as uncertain as the absorption near the edge.", "The shift exceeds the gap that it corrects, so the strength of the absorption near the edge is uncertain. With an empty 5f shell, the real absorption can begin far under HSE06's gap. UO₃'s begins about 1 eV under it (Wei et al., Chem. Sci. 16, 6744, 2025), and uranyl salts absorb from 2.5 eV (Skrodzki et al., Sci. Rep. 8, 11629, 2018), though our HSE06 gives UO₂F₂ a gap of 5.0 eV. If p, d or f levels of Np form a band edge, spin–orbit coupling mixes them, which can brighten a weak or forbidden transition, though not one that parity forbids. The 4f electrons of Er are held in the core, so every transition from or to them is missing, and the real crystal can absorb light below these onsets. r²SCAN misplaces the f levels of Np, so the transitions from or to them are unreliable.", "Spin–orbit coupling, which is left out, narrows the least direct gap by an estimated 0.45 eV, and may move the onsets by as much. The Abbe number would be lower, with the edge so near to blue light. A solar cell's efficiency could be far from this one.", "The remaining notes are on the crystal's structure and ground state.", "The ground state's band edges weren't searched for again with spin–orbit coupling, so its gap with that may be too wide."]}, "run_times": {"this_property": ["Our DFT code, HSE06 single point with band energies (18 atoms, 64 k-points, bands at 1 k-point): 65 s on 16 vCPUs (AMD EPYC).", "Our DFT code, r²SCAN single point with independent-particle optics, 2 runs (18 atoms, 64 k-points): 15 s (1 k-point for the optics, 58 empty bands) and 3.3 min (89 empty bands, k·p interpolation between the k-points) on 4 vCPUs (AMD EPYC).", "Together these used 31 vCPU-minutes."]}}